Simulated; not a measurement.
{"material": "amorphous AlGaO₃ on monolayer WS₂", "family": "amorphous insulators on monolayer channels", "design": {"channel": "WS2", "host": "Al", "guest": "Ga", "share": 0.5, "nitrogen": 0}, "what": "one cell of amorphous AlGaO₃", "formula": "Al25Ga25O75", "method": "Quenched from the melt with the learned potential PET-MAD, which also gave the vibrations, and relaxed with its cell in r²SCAN (our DFT code). The gap with vibrations is from one snapshot, so its difference from the gap at rest is noisy. A gap is at Γ. It passes over one filled level for every 20 anions, and up to as many empty ones that are spread over fewer than ten atoms. The optical permittivity is from r²SCAN in VASP.", "check_against_measurements": {"summary": "This method failed its check, against 20 barriers for holes by photoemission on MoS₂ and WS₂ of one or more layers. A change of insulator was 1.31 eV off (root mean square), where 0.5 was allowed and predicting no change gives 1.28. The values were 1.0 eV off, and the worst, one each of TiO₂ and ZnO, 2.5 eV. Three changes of channel on silica were 0.95 eV off, against 0.57. Six conduction edges by internal photoemission were from 0.4 eV too low to 1.4 eV too high. These figures are from before hydrogen was tethered to the anions in the melt. The channel's gap, which the barrier for electrons subtracts, is unchecked, as are the density, the permittivity and the bonds.", "properties": {}}, "caveats": ["By our own rule, a cell is partly crystallised if its cations' strongest Bragg peak is over half a perfect crystal's. Glassy ones have 0.15 to 0.4 of it, and some lie between.", "The hybrid's gaps of these glasses can miss those of real films by about 2 eV either way. Silica's is 9.9 eV against a measured 8.9 (Afanas'ev and Stesmans, 2000)."], "quench_ps": 14.4, "partly_crystallised": false, "density_g_cm3": 3.824, "optical_permittivity_zz": 2.916, "gap_ev": {"r2scan": 3.072, "hse06": 4.226, "dielectric_dependent_pbe0": 5.918, "dielectric_dependent_pbe0_with_vibrations": 5.699}, "cations": {"Al": {"anions_around": 4.24, "median_bond_angstrom": 1.793}, "Ga": {"anions_around": 4.36, "median_bond_angstrom": 1.887}}, "largest_force_left_ev_angstrom": 0.016, "structure_from_learned_potential": {"lattice_angstrom": [[11.623, 0.0, 0.0], [0.0, 11.623, 0.0], [0.0, 0.0, 11.623]], "sites_fractional": [["Al", 0.4191, 0.3883, 0.287], ["O", 0.703, 0.206, 0.7024], ["O", 0.9723, 0.8783, 0.7111], ["O", 0.2323, 0.2376, 0.6532], ["Ga", 0.385, 0.218, 0.6225], ["Al", 0.4034, 0.8645, 0.9345], ["O", 0.1215, 0.0334, 0.5245], ["Ga", 0.5694, 0.503, 0.9272], ["Ga", 0.284, 0.117, 0.0911], ["Ga", 0.9411, 0.3759, 0.5395], ["Ga", 0.158, 0.0948, 0.6728], ["O", 0.2701, 0.6147, 0.241], ["O", 0.5562, 0.9036, 0.9222], ["O", 0.5656, 0.3708, 0.2075], ["O", 0.4534, 0.3578, 0.6705], ["Al", 0.6473, 0.8418, 0.81], ["Ga", 0.5195, 0.0648, 0.9994], ["O", 0.8332, 0.5128, 0.8873], ["Al", 0.9374, 0.6833, 0.1194], ["Ga", 0.9445, 0.79, 0.8464], ["O", 0.2015, 0.249, 0.0442], ["Ga", 0.9002, 0.0181, 0.7066], ["O", 0.2115, 0.5469, 0.471], ["O", 0.9992, 0.2456, 0.184], ["O", 0.0833, 0.23, 0.4241], ["O", 0.6712, 0.9511, 0.7105], ["O", 0.0065, 0.1574, 0.9406], ["Ga", 0.0815, 0.1576, 0.2812], ["O", 0.046, 0.4659, 0.7924], ["O", 0.8941, 0.4527, 0.4078], ["Ga", 0.6504, 0.7191, 0.5682], ["O", 0.5624, 0.5988, 0.1651], ["O", 0.2388, 0.1254, 0.2559], ["Ga", 0.3243, 0.6241, 0.3925], ["O", 0.8244, 0.0486, 0.8366], ["O", 0.182, 0.795, 0.1375], ["O", 0.6556, 0.5586, 0.5676], ["O", 0.2681, 0.4945, 0.6959], ["O", 0.367, 0.7747, 0.3221], ["Al", 0.1677, 0.3957, 0.437], ["Ga", 0.0328, 0.9279, 0.4457], ["O", 0.9455, 0.8321, 0.1619], ["O", 0.9838, 0.3923, 0.0079], ["Ga", 0.5639, 0.617, 0.3225], ["Al", 0.6205, 0.9714, 0.2414], ["Al", 0.8824, 0.9653, 0.2121], ["Ga", 0.7591, 0.9513, 0.4701], ["Al", 0.6172, 0.0829, 0.7432], ["Al", 0.4657, 0.8421, 0.4096], ["Ga", 0.0565, 0.5224, 0.9449], ["O", 0.7617, 0.9663, 0.308], ["O", 0.3634, 0.6872, 0.5667], ["O", 0.3027, 0.3375, 0.4009], ["O", 0.0912, 0.3923, 0.5766], ["O", 0.0026, 0.1456, 0.6753], ["O", 0.0134, 0.5689, 0.1801], ["Al", 0.2362, 0.613, 0.6085], ["O", 0.7927, 0.6447, 0.1012], ["O", 0.6576, 0.0767, 0.5015], ["Al", 0.9968, 0.1416, 0.5191], ["Al", 0.4235, 0.7922, 0.6645], ["O", 0.6068, 0.8433, 0.1726], ["O", 0.7961, 0.2604, 0.9528], ["O", 0.4229, 0.457, 0.916], ["O", 0.673, 0.4392, 0.0224], ["Al", 0.8283, 0.4018, 0.0103], ["Al", 0.0517, 0.2601, 0.0432], ["O", 0.4506, 0.2285, 0.2978], ["Al", 0.6747, 0.4777, 0.1749], ["Al", 0.1596, 0.382, 0.7206], ["O", 0.7673, 0.8101, 0.5303], ["O", 0.3739, 0.9976, 0.0099], ["O", 0.252, 0.3433, 0.8457], ["O", 0.9876, 0.6719, 0.9656], ["Ga", 0.5612, 0.7323, 0.0793], ["O", 0.5882, 0.1469, 0.8805], ["Ga", 0.0788, 0.8857, 0.083], ["O", 0.1919, 0.5058, 0.0216], ["Al", 0.5275, 0.2275, 0.1716], ["Al", 0.3649, 0.42, 0.7819], ["O", 0.8514, 0.0457, 0.0936], ["Ga", 0.7261, 0.2122, 0.5459], ["Ga", 0.1786, 0.5049, 0.1836], ["O", 0.5225, 0.9738, 0.3616], ["O", 0.4914, 0.1053, 0.6609], ["Al", 0.9074, 0.5217, 0.7514], ["O", 0.024, 0.9027, 0.9331], ["Al", 0.0989, 0.0376, 0.917], ["Al", 0.3104, 0.7451, 0.1769], ["O", 0.7816, 0.7859, 0.87], ["Al", 0.5022, 0.0393, 0.5142], ["O", 0.596, 0.0905, 0.1457], ["Al", 0.0075, 0.7529, 0.6242], ["O", 0.8958, 0.0139, 0.529], ["O", 0.447, 0.5199, 0.3695], ["O", 0.1477, 0.0296, 0.0629], ["O", 0.8449, 0.4403, 0.6426], ["Ga", 0.6837, 0.2752, 0.8461], ["O", 0.1383, 0.7021, 0.6662], ["O", 0.5709, 0.7482, 0.7032], ["Ga", 0.297, 0.3755, 0.0091], ["O", 0.3769, 0.1274, 0.4882], ["O", 0.4036, 0.762, 0.0544], ["O", 0.6977, 0.5358, 0.3215], ["O", 0.6047, 0.6583, 0.9368], ["Ga", 0.9511, 0.4328, 0.2522], ["O", 0.874, 0.2351, 0.5025], ["O", 0.0114, 0.7836, 0.4769], ["O", 0.4499, 0.8975, 0.5513], ["Al", 0.3234, 0.1913, 0.3636], ["O", 0.6311, 0.4191, 0.7974], ["O", 0.1059, 0.4176, 0.2984], ["Al", 0.8608, 0.1161, 0.9638], ["O", 0.5691, 0.7337, 0.4261], ["O", 0.1956, 0.0374, 0.807], ["O", 0.9185, 0.6681, 0.7204], ["O", 0.3251, 0.4067, 0.1669], ["Ga", 0.744, 0.4766, 0.4569], ["O", 0.0018, 0.0123, 0.3082], ["Ga", 0.7687, 0.6478, 0.9479], ["Ga", 0.5996, 0.4247, 0.6405], ["O", 0.3675, 0.8231, 0.7976], ["O", 0.6544, 0.3481, 0.5095], ["O", 0.8187, 0.4108, 0.167], ["O", 0.4273, 0.2042, 0.0581]]}, "structure_after_r2scan": {"lattice_angstrom": [[11.958, 0.219, 0.12], [0.219, 11.665, -0.197], [0.12, -0.197, 11.272]], "sites_fractional": [["Al", 0.4135, 0.3902, 0.2901], ["O", 0.7056, 0.2005, 0.7047], ["O", 0.9626, 0.8722, 0.7072], ["O", 0.2217, 0.2386, 0.6531], ["Ga", 0.3755, 0.2205, 0.6349], ["Al", 0.4115, 0.8594, 0.9442], ["O", 0.111, 0.027, 0.519], ["Ga", 0.569, 0.5026, 0.931], ["Ga", 0.2788, 0.1138, 0.091], ["Ga", 0.9623, 0.352, 0.511], ["Ga", 0.1442, 0.0999, 0.6678], ["O", 0.2675, 0.624, 0.2449], ["O", 0.5548, 0.9111, 0.9171], ["O", 0.5607, 0.3641, 0.2069], ["O", 0.4459, 0.3629, 0.668], ["Al", 0.6541, 0.8504, 0.8069], ["Ga", 0.5155, 0.0628, 0.9962], ["O", 0.8348, 0.5091, 0.8773], ["Al", 0.9332, 0.6867, 0.1176], ["Ga", 0.9439, 0.7877, 0.8447], ["O", 0.1994, 0.2451, 0.0391], ["Ga", 0.8927, 0.0138, 0.7079], ["O", 0.214, 0.5744, 0.4772], ["O", 0.0044, 0.2582, 0.1879], ["O", 0.0604, 0.2259, 0.435], ["O", 0.6779, 0.9562, 0.705], ["O", 0.0057, 0.1523, 0.9428], ["Ga", 0.0768, 0.1592, 0.2842], ["O", 0.0481, 0.4607, 0.7907], ["O", 0.8996, 0.4401, 0.3956], ["Ga", 0.6528, 0.715, 0.568], ["O", 0.5743, 0.59, 0.1747], ["O", 0.2324, 0.1337, 0.2621], ["Ga", 0.3291, 0.64, 0.3984], ["O", 0.8247, 0.0372, 0.8477], ["O", 0.2009, 0.794, 0.1095], ["O", 0.6562, 0.556, 0.578], ["O", 0.265, 0.505, 0.701], ["O", 0.3693, 0.7821, 0.323], ["Al", 0.1764, 0.4335, 0.4393], ["Ga", 0.031, 0.9181, 0.4418], ["O", 0.9546, 0.834, 0.1659], ["O", 0.9838, 0.3904, 0.0031], ["Ga", 0.5679, 0.5979, 0.3385], ["Al", 0.6249, 0.9735, 0.2397], ["Al", 0.8832, 0.9685, 0.2159], ["Ga", 0.7515, 0.945, 0.476], ["Al", 0.6155, 0.0875, 0.7406], ["Al", 0.4717, 0.8448, 0.4063], ["Ga", 0.0548, 0.5207, 0.9478], ["O", 0.7608, 0.9653, 0.3089], ["O", 0.3658, 0.6948, 0.5741], ["O", 0.2976, 0.3486, 0.4084], ["O", 0.0967, 0.4072, 0.5695], ["O", 0.9891, 0.1405, 0.6745], ["O", 0.0106, 0.5699, 0.1725], ["Al", 0.2407, 0.631, 0.6234], ["O", 0.7933, 0.6607, 0.0958], ["O", 0.6503, 0.0749, 0.5037], ["Al", 0.9776, 0.1258, 0.5147], ["Al", 0.429, 0.8004, 0.6684], ["O", 0.6144, 0.8455, 0.1683], ["O", 0.8023, 0.2601, 0.9468], ["O", 0.4241, 0.4697, 0.9211], ["O", 0.6738, 0.4312, 0.0186], ["Al", 0.8308, 0.4029, 0.0007], ["Al", 0.0534, 0.2606, 0.0392], ["O", 0.4406, 0.2321, 0.2988], ["Al", 0.6744, 0.4587, 0.1808], ["Al", 0.1652, 0.387, 0.7143], ["O", 0.7646, 0.7991, 0.5186], ["O", 0.3755, 0.9943, 0.0208], ["O", 0.2642, 0.3458, 0.8424], ["O", 0.9868, 0.6718, 0.9613], ["Ga", 0.5743, 0.7219, 0.0913], ["O", 0.5898, 0.1509, 0.8857], ["Ga", 0.0847, 0.8799, 0.0825], ["O", 0.1881, 0.4994, 0.0206], ["Al", 0.5193, 0.2248, 0.1699], ["Al", 0.3642, 0.4349, 0.7864], ["O", 0.8541, 0.0554, 0.1031], ["Ga", 0.7225, 0.2083, 0.5433], ["Ga", 0.1792, 0.5148, 0.1855], ["O", 0.5233, 0.9749, 0.36], ["O", 0.488, 0.1123, 0.6672], ["Al", 0.9147, 0.5134, 0.7377], ["O", 0.0256, 0.8987, 0.9323], ["Al", 0.097, 0.0301, 0.9162], ["Al", 0.3166, 0.745, 0.1749], ["O", 0.7818, 0.7839, 0.8618], ["Al", 0.4984, 0.0439, 0.5144], ["O", 0.5919, 0.0899, 0.1445], ["Al", 0.01, 0.7474, 0.6198], ["O", 0.8871, 0.0015, 0.5302], ["O", 0.4409, 0.5214, 0.3748], ["O", 0.1458, 0.0265, 0.0662], ["O", 0.8595, 0.433, 0.6192], ["Ga", 0.6819, 0.2758, 0.8528], ["O", 0.1381, 0.7191, 0.6788], ["O", 0.5737, 0.7595, 0.7048], ["Ga", 0.2964, 0.3674, 0.0102], ["O", 0.3732, 0.1322, 0.4916], ["O", 0.4212, 0.7572, 0.0615], ["O", 0.6951, 0.5108, 0.3362], ["O", 0.6106, 0.6537, 0.9382], ["Ga", 0.9567, 0.4291, 0.2403], ["O", 0.8628, 0.2234, 0.4908], ["O", 0.0178, 0.7738, 0.4674], ["O", 0.4514, 0.9034, 0.5538], ["Al", 0.3171, 0.2007, 0.3696], ["O", 0.6274, 0.4152, 0.7949], ["O", 0.1099, 0.4305, 0.302], ["Al", 0.8632, 0.1178, 0.9683], ["O", 0.5652, 0.7288, 0.4292], ["O", 0.1884, 0.0372, 0.7994], ["O", 0.9253, 0.6583, 0.7086], ["O", 0.3231, 0.4099, 0.1685], ["Ga", 0.7609, 0.4647, 0.4749], ["O", 0.9978, 0.0163, 0.3118], ["Ga", 0.7689, 0.6474, 0.939], ["Ga", 0.5883, 0.424, 0.6378], ["O", 0.3681, 0.8198, 0.8061], ["O", 0.6548, 0.3454, 0.5099], ["O", 0.8212, 0.4157, 0.1596], ["O", 0.4197, 0.2038, 0.056]]}, "run_times": ["r²SCAN and HSE06 on the channel in our DFT code, 2 runs (3 to 12 atoms): 22 to 28 s each on 16 vCPUs (AMD EPYC, Intel Xeon).", "melt, quench and vibrations of the glass with PET-MAD, 6 runs (125 atoms): 2,563 to 3,198 s each on 4 vCPUs (AMD EPYC).", "r²SCAN relaxation of the glass in our DFT code, 6 runs (125 atoms): 83 to 258 s each on 16 vCPUs (AMD EPYC).", "levels of the glass in our DFT code, once with HSE06 and twice with dielectric-dependent PBE0, 6 runs (125 atoms): 264 to 330 s each on 16 vCPUs (AMD EPYC).", "melt and quench of the film with PET-MAD, 16 runs (147 atoms): 2,239 to 4,071 s each on 4 vCPUs (AMD EPYC).", "relaxation of the sheet on the film with PET-MAD and D3, 16 runs (183 atoms): 421 to 1,337 s each on 4 vCPUs (AMD EPYC).", "r²SCAN+rVV10 relaxation of the stack in our DFT code, 16 runs (183 atoms): 69 to 133 s each on 16 vCPUs (AMD EPYC, Intel Xeon)."]}